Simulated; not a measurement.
{"guest": "F", "face": "Mo₃Si(110)", "about": "F on the face and between the atoms under it. That bears on whether it gathers at the face of a growing film of Mo3Si, or is buried in it. The face was cut from the crystal with a = 4.89 Å, with Si outermost.", "coverage": "7 F atoms in the cell, or 10.3 on each nm². One goes under the face while the others stay on their sites.", "method": "Plane-wave PAW DFT in VASP 6.6.1, with its usual datasets at 450 eV. rev-vdW-DF2 made the structures, from the proposals of the learned potential PET-MAD. RPBE, BEEF-vdW and r²SCAN+rVV10 are single points on those, with all lengths scaled to each one's own lattice. The face is an ideal one, in a small cell with no other defect, and energies are electronic unless they say otherwise. The slab is Mo36Si16, 10.1 Å thick with its lowest 16 atoms held, in a cell of 0.68 nm² by 23.9 Å. Its k-mesh is 3×3 for structures and 4×4 shifted for energies, which are extrapolated from a Gaussian smearing of 0.2 eV, and have a dipole correction. The slab's runs have no spin, and each state was tested for a magnet from one start in rev-vdW-DF2. Against rev-vdW-DF2's, lengths are +0.8% in RPBE, +0.4% in BEEF-vdW, -0.2% in r²SCAN+rVV10. A depth is measured from the surface that a ball of radius 4 Å traces as it rolls over the film's nuclei. An atom is on the face where that is negative, shallow down to 2.15 Å, and deep from there to 4.3 Å.", "search": "PET-MAD relaxed 64 layers on the lone atom's sites, and DFT 3 of them. The layer is the lowest whose atoms all stay apart and on the face. The atom that goes under is PET-MAD's most weakly bound, among those whose removal moves no other by over 0.9 Å, if there are any. PET-MAD relaxed 354 starts of that atom, on the face and under it, and found 47 minima that leave the other atoms on their sites. DFT relaxed the lowest few of each zone, and also started in up to three shallow holes where PET-MAD has no minimum. A zone's state is the lowest that ended there. Any structure in which whole planes of the film had slid was set aside, even if lower, since these values are for the unfaulted film. PET-MAD then tried 96 bands between near minima, and 48 pushes of the atom. A top is the highest saddle that DFT converged on the lowest route that was found between two states, and was followed down on both sides. A route may begin at any site on the face whose depth is less than −0.8 Å, since moves along the face are taken to be easier. A lower state or route may exist, and a hop this near the face needn't have the bulk's barrier.", "known_errors": ["Our check against measurements, mostly quoted ones, had only lone atoms in pure metals, with no halogen and only two on a lattice site. It added the interstitials' zero-point energies. For the deepest H's energy against the enthalpy of solution in the bulk, in 14 cases (H), rev-vdW-DF2 was off by a mean 0.11 eV (24% of their mean size), and by 21% in the changes between them, which met our mark. The first figure is 42% in RPBE, 52% in BEEF-vdW and 23% in r²SCAN+rVV10. For the face's state against the deepest, beside the enthalpy of segregation, in 15 cases (C, S, Si and H), rev-vdW-DF2 was off by a mean 0.29 eV (23% of their mean size), and by 56% in the changes between them, which missed our mark. The first figure is 25% in RPBE, 25% in BEEF-vdW and 30% in r²SCAN+rVV10. Those on a lattice site were off by 0.70 eV (50%) and 0.75 eV (79%), against measurements that we had marked beforehand as weak.", "For the barriers against measured ones, most of which are of diffusion in the bulk and were set beside the inner hop's, in 15 cases (C, H, N and O), rev-vdW-DF2 was off by a mean 0.24 eV (18% of their mean size), and by 34% in the changes between them, which missed our mark. The first figure is 17% in RPBE, 19% in BEEF-vdW and 19% in r²SCAN+rVV10.", "In random samples, the differences between a case's states and tops moved by a mean 0.01 eV (1% of their mean size) and at most 0.10 eV, in 174 cases, with two more k-points each way in rev-vdW-DF2. Lone atoms' formation energies then moved by a mean 0.01 eV (1% of their mean size) and at most 0.14 eV, in 171 cases. The Bader charges' grid wasn't tested.", "Our DFT code, a second code with its own datasets, differed on the energies between states and tops by a mean 0.02 eV (1% of their mean size) and at most 0.14 eV, in 122 cases, and in r²SCAN+rVV10 by a mean 0.02 eV (1% of their mean size) and at most 0.15 eV, in 122 cases. It didn't repeat the formation energies.", "On lattice sites, a larger slab moved those differences in rev-vdW-DF2 by a mean 0.11 eV (13% of their mean size) and at most 0.53 eV, in 18 cases, and the formation energies by a mean 0.09 eV (5% of their mean size) and at most 0.59 eV, in 20 cases.", "Between the atoms, a larger slab moved those differences in rev-vdW-DF2 by a mean 0.08 eV (4% of their mean size) and at most 0.37 eV, in 9 cases, and the formation energies by a mean 0.05 eV (4% of their mean size) and at most 0.20 eV, in 9 cases.", "With three times the starts, on the same potential, 1 of 119 states and 1 of 15 tops were new or over 0.05 eV lower."], "states": {"on the face": {"mean_formation_energy_eV": {"from": "HF less ½ H2, in the gas", "rev-vdW-DF2": -0.97, "RPBE": -0.73, "BEEF-vdW": -0.93, "r²SCAN+rVV10": -1.05, "range": "0.32 eV, 35% of their mean size", "signs": "agree"}, "in_rev-vdW-DF2": {"depth_Å": -1.9, "height_over_the_clean_face's_outermost_atoms_Å": 1.3, "nearest_neighbours_Å": {"Mo": [1.9]}, "nearest_other_guest_Å": 2.68, "bader_charge_e": -0.57, "largest_move_of_a_film_atom_Å": 0.38, "strain_energy_of_the_film_without_its_guests_on_the_structures_mesh_eV": 1.52, "wavenumbers_cm-1": "151 170 560", "it_and_its_neighbours_Å": "F 0.00 0.00 1.30; Mo 0.32 -0.02 -0.57; F -2.67 -3.77 1.30; F -0.26 -2.64 1.65; F 2.59 1.34 1.69; F -2.10 1.92 1.63; F -2.80 -0.85 1.28; F 3.29 -2.43 1.63"}}, "shallow": {"energy_over_that_on_the_face_eV": {"rev-vdW-DF2": 4.81, "RPBE": 4.98, "BEEF-vdW": 4.93, "r²SCAN+rVV10": 4.99, "range": "0.18 eV, 4% of their mean size", "signs": "agree"}, "in_rev-vdW-DF2": {"depth_Å": 2.15, "height_over_the_clean_face's_outermost_atoms_Å": -2.66, "nearest_neighbours_Å": {"Si": [1.82], "Mo": [2.08, 2.09, 2.13]}, "nearest_other_guest_Å": 4.43, "bader_charge_e": -0.92, "largest_move_of_a_film_atom_Å": 0.47, "strain_energy_of_the_film_without_its_guests_on_the_structures_mesh_eV": 3.46, "wavenumbers_cm-1": "368 415 467", "it_and_its_neighbours_Å": "F 0.00 0.00 -2.66; Si -0.67 -1.56 -3.33; Mo 0.28 1.40 -4.17; Mo 1.97 0.29 -2.00; Mo -1.45 0.94 -1.42; F 3.14 -0.75 1.49; F -3.12 0.95 1.83; F -0.27 4.33 1.76; F -2.21 -2.80 1.78; F 2.79 2.28 1.45; F 0.55 0.61 1.69"}}, "deep": {"energy_over_that_on_the_face_eV": {"rev-vdW-DF2": 4.59, "RPBE": 4.74, "BEEF-vdW": 4.7, "r²SCAN+rVV10": 4.77, "range": "0.18 eV, 4% of their mean size", "signs": "agree"}, "in_rev-vdW-DF2": {"depth_Å": 2.93, "height_over_the_clean_face's_outermost_atoms_Å": -3.45, "nearest_neighbours_Å": {"Si": [1.88], "Mo": [2.08, 2.08, 2.13]}, "nearest_other_guest_Å": 5.38, "bader_charge_e": -0.91, "largest_move_of_a_film_atom_Å": 0.52, "strain_energy_of_the_film_without_its_guests_on_the_structures_mesh_eV": 3.58, "wavenumbers_cm-1": "329 419 460", "it_and_its_neighbours_Å": "F 0.00 0.00 -3.45; Si 1.54 1.02 -3.12; Mo 0.52 -1.90 -4.11; Mo -1.14 -0.80 -1.91; Mo -0.98 0.85 -5.15; F -2.10 -2.74 1.48; F 0.21 -1.19 1.79; F 2.86 2.34 1.79; F -1.79 3.19 1.80; F -2.48 0.20 1.51; F 3.71 -1.46 1.72"}}}, "barriers": {"rates": "By transition-state theory for one atom, at kT/h over the highest in free energy of the top and the two states, with no tunnelling or count of equivalent paths. Only that atom vibrates, harmonically and as in rev-vdW-DF2, with modes under 50 cm⁻¹ raised to that. At a top it has the two modes across its own motion.", "°C": [200, 300, 400], "from the face to the shallow state": {"route": "PET-MAD's route has 1 saddle. DFT tried the tops of 3 routes.", "inward": {"barrier_eV": {"rev-vdW-DF2": 5.04, "RPBE": 5.21, "BEEF-vdW": 5.13, "r²SCAN+rVV10": 5.23, "range": "0.19 eV, 4% of their mean size"}, "rev-vdW-DF2_zero_point_change_to_the_top_eV": 0.0, "rev-vdW-DF2_prefactor_at_300_°C_per_s": "2.3e+12", "log10_rate_constant_per_s": {"rev-vdW-DF2": [-41.3, -31.9, -25.4], "RPBE": [-43.1, -33.4, -26.6], "BEEF-vdW": [-42.3, -32.7, -26.0], "r²SCAN+rVV10": [-43.3, -33.6, -26.8], "range": [2.0, 1.7, 1.4]}}, "outward": {"barrier_eV": {"rev-vdW-DF2": 0.23, "RPBE": 0.23, "BEEF-vdW": 0.2, "r²SCAN+rVV10": 0.24, "range": "0.04 eV, 18% of their mean size"}, "rev-vdW-DF2_zero_point_change_to_the_top_eV": -0.03, "rev-vdW-DF2_prefactor_at_300_°C_per_s": "7.5e+12", "log10_rate_constant_per_s": {"rev-vdW-DF2": [10.7, 11.1, 11.4], "RPBE": [10.6, 11.1, 11.4], "BEEF-vdW": [11.0, 11.3, 11.6], "r²SCAN+rVV10": [10.6, 11.0, 11.3], "range": [0.4, 0.3, 0.3]}}, "top_in_rev-vdW-DF2": {"depth_Å": 1.6, "height_over_the_clean_face's_outermost_atoms_Å": -2.21, "nearest_neighbours_Å": {"Si": [1.78], "Mo": [2.11, 2.18]}, "nearest_other_guest_Å": 4.08, "bader_charge_e": -0.95, "largest_move_of_a_film_atom_Å": 0.4, "strain_energy_of_the_film_without_its_guests_on_the_structures_mesh_eV": 3.59, "wavenumbers_cm-1": "402 442", "it_and_its_neighbours_Å": "F 0.00 0.00 -2.21; Si -0.49 -1.08 -3.53; Mo -1.37 1.39 -1.41; Mo 2.07 0.68 -2.12; F 3.26 -0.34 1.45; F -3.06 1.40 1.80; F 2.91 -3.32 1.79; F -2.15 -2.36 1.78; F 2.95 2.71 1.43; F 0.74 1.04 1.67"}, "minima_on_its_two_sides_in_rev-vdW-DF2": {"outer": {"is": "with a further guest on another site", "depth_Å": -1.61, "eV_against_the_top_on_the_structures_mesh": -4.92}, "inner": {"is": "shallow", "depth_Å": 2.13, "eV_against_the_top_on_the_structures_mesh": -0.21}}}, "from the shallow state to the deep state": {"route": "PET-MAD's route has 1 saddle. DFT tried the tops of 3 routes.", "inward": {"barrier_eV": {"rev-vdW-DF2": 0.06, "RPBE": 0.0, "BEEF-vdW": 0.03, "r²SCAN+rVV10": 0.04, "range": "0.06 eV, of values near zero"}, "rev-vdW-DF2_zero_point_change_to_the_top_eV": -0.02, "rev-vdW-DF2_prefactor_at_300_°C_per_s": "6.4e+12", "log10_rate_constant_per_s": {"rev-vdW-DF2": [12.3, 12.4, 12.5], "RPBE": [13.0, 13.0, 13.0], "BEEF-vdW": [12.7, 12.7, 12.8], "r²SCAN+rVV10": [12.5, 12.6, 12.6], "range": [0.7, 0.6, 0.5]}}, "outward": {"barrier_eV": {"rev-vdW-DF2": 0.28, "RPBE": 0.23, "BEEF-vdW": 0.25, "r²SCAN+rVV10": 0.26, "range": "0.05 eV, 20% of their mean size"}, "rev-vdW-DF2_zero_point_change_to_the_top_eV": -0.01, "rev-vdW-DF2_prefactor_at_300_°C_per_s": "6.0e+12", "log10_rate_constant_per_s": {"rev-vdW-DF2": [9.9, 10.4, 10.8], "RPBE": [10.4, 10.8, 11.2], "BEEF-vdW": [10.2, 10.7, 11.0], "r²SCAN+rVV10": [10.1, 10.6, 10.9], "range": [0.5, 0.4, 0.4]}}, "top_in_rev-vdW-DF2": {"depth_Å": 2.54, "height_over_the_clean_face's_outermost_atoms_Å": -2.99, "nearest_neighbours_Å": {"Si": [1.8], "Mo": [2.04, 2.06]}, "nearest_other_guest_Å": 4.87, "bader_charge_e": -0.93, "largest_move_of_a_film_atom_Å": 0.6, "strain_energy_of_the_film_without_its_guests_on_the_structures_mesh_eV": 3.95, "wavenumbers_cm-1": "483 494", "it_and_its_neighbours_Å": "F 0.00 0.00 -2.99; Si -1.11 -1.39 -3.24; Mo -0.09 1.66 -4.18; Mo 1.63 0.55 -1.87; F 2.93 -0.51 1.53; F -3.28 1.18 1.73; F 2.21 -3.48 1.79; F -2.49 -2.64 1.77; F 2.50 2.47 1.48; F 0.17 0.93 1.78"}, "minima_on_its_two_sides_in_rev-vdW-DF2": {"outer": {"is": "deep", "depth_Å": 2.17, "eV_against_the_top_on_the_structures_mesh": -0.07}, "inner": {"is": "deep", "depth_Å": 2.93, "eV_against_the_top_on_the_structures_mesh": -0.29}}}}, "doubts": ["Some of these results are doubtful; see the notes after them."], "notes_on_the_results": {"doubts": ["The state on the face isn't the lowest that was found. A structure with a further guest on another site lies 0.19 eV lower, in rev-vdW-DF2 on the structures' mesh, and such structures weren't sought for themselves."]}, "run_times": ["rev-vdW-DF2 single points on a crystal at several volumes in VASP (8 atoms): 710 s on 16 vCPUs (AMD EPYC).", "RPBE single points on a crystal at several volumes in VASP (8 atoms): 120 s on 16 vCPUs (AMD EPYC).", "BEEF-vdW single points on a crystal at several volumes in VASP (8 atoms): 517 s on 16 vCPUs (Intel Xeon).", "r²SCAN+rVV10 single points on a crystal at several volumes in VASP (8 atoms): 455 s on 16 vCPUs (AMD EPYC).", "a search with the learned potential PET-MAD, 9 runs (52 to 59 atoms): 25 to 3,394 s each on 16 vCPUs (AMD EPYC, Intel Xeon).", "rev-vdW-DF2 relaxation of a slab in VASP, with the learned potential PET-MAD choosing the steps, 21 runs (52 to 59 atoms): 652 to 7,396 s each on 16 vCPUs (AMD EPYC, Intel Xeon).", "rev-vdW-DF2 single point on a slab in VASP, with Bader's charges by critic2, 9 runs (52 to 59 atoms): 693 to 1,068 s each on 16 vCPUs (AMD EPYC, Intel Xeon).", "RPBE, BEEF-vdW and r²SCAN+rVV10 single points on a slab in VASP, 6 runs (52 to 59 atoms): 2,684 to 5,567 s each on 16 vCPUs (AMD EPYC, Intel Xeon).", "rev-vdW-DF2 test for spin in VASP (52 atoms): 1,137 s on 16 vCPUs (AMD EPYC).", "rev-vdW-DF2 test for spin, force constants of a guest, and single point without it in VASP, 6 runs (59 atoms): 2,326 to 3,200 s each on 16 vCPUs (AMD EPYC, Intel Xeon).", "rev-vdW-DF2 search for a saddle in VASP, with the learned potential PET-MAD choosing the steps, 4 runs (59 atoms): 2,474 to 3,896 s each on 16 vCPUs (AMD EPYC, Intel Xeon).", "rev-vdW-DF2 relaxations from a saddle's two sides in VASP, with the learned potential PET-MAD choosing the steps, 2 runs (59 atoms): 2,404 to 6,373 s each on 16 vCPUs (AMD EPYC).", "rev-vdW-DF2 band between two minima in VASP, with the learned potential PET-MAD choosing the steps (59 atoms): 27,642 s on 32 vCPUs (AMD EPYC).", "rev-vdW-DF2 relaxation of a molecule, and its single points in four functionals, in VASP, 2 runs (2 atoms): 132 to 278 s each on 16 vCPUs (AMD EPYC, Intel Xeon)."]}